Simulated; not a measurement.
{"formula": "Cs2Sn3Sb2S10", "space_group": "P2_1/c", "property": "band gap", "method": {"name": "HSE06, without phonons or spin–orbit coupling, but for the values that name the coupling", "program": "dft", "known_error": "In our tests on 150 semiconductors to which it gave 1 to 4 eV, HSE06 missed the measured gap by 0.3 eV on average, and was up to about 1 eV too narrow in ionic ones."}, "notes": ["HSE06's band edges were sought on its k-mesh, at points where the ground state's bands lie at or near their edges, and where its own levels pointed to a narrower gap. So a place that symmetry doesn't fix is usually taken from those bands, and is only rough.", "The change that spin–orbit coupling makes to the gap is from HSE06 made self-consistent with it.", "Coordinates of k are in the reciprocal axes of the conventional cell."], "structure": {"cell": {"a": 7.009, "b": 13.501, "c": 12.037, "beta": 120.37}, "sites": [["Cs", "4e", 0.0345, 0.1634, 0.6514], ["Sn", "2a", 0, 0, 0], ["Sn", "4e", 0.3955, 0.0514, 0.344], ["Sb", "4e", 0.4934, 0.1461, 0.0934], ["S", "4e", 0.0038, 0.0617, 0.2037], ["S", "4e", 0.0962, 0.172, 0.958], ["S", "4e", 0.4269, 0.5271, 0.6346], ["S", "4e", 0.4292, 0.805, 0.6856], ["S", "4e", 0.4285, 0.1045, 0.5538]], "relaxed_in": "r²SCAN+rVV10", "starting_structure": "a calculated one from the Materials Project"}, "values": {"band_gap_eV": 2.63, "gap_type": "indirect", "valence_top_at": "near k = (0.33, 0, −0.33)", "conduction_bottom_at": "near k = (0.14, 0.5, 0.36)", "least_direct_gap_eV": 2.71, "least_direct_gap_at": "near k = (0.14, 0.5, 0.36)", "band_gap_with_spin_orbit_eV": 2.62, "least_direct_gap_with_spin_orbit_eV": 2.7}, "measured": ["Measured on Cs2Sb2Sn3S10 (monoclinic): band gap 2.34 eV."], "ground_state": {"method": "r²SCAN+rVV10", "program": "dft", "energy_above_hull_meV_per_atom": 0, "band_gap_eV": 2.06, "band_gap_with_spin_orbit_eV": 2.05, "magnetic_order": "none"}, "run_times": {"this_property": ["HSE06 single point with band energies, 2 runs (34 atoms): 26 s (4 k-points, bands at 2 k-points) and 42 s (6 k-points, bands at 9 k-points) on 32 vCPUs (AMD EPYC).", "HSE06+SOC single point with band energies (34 atoms, 4 k-points, bands at 2 k-points): 2.5 min on 32 vCPUs (AMD EPYC).", "Together these used 2.0 vCPU-hours."]}}